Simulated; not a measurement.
{"formula": "AgAlSiSe4", "space_group": "I-4", "property": "electric field gradients and quadrupole couplings", "method": {"name": "r²SCAN+rVV10", "program": "dft", "known_error": "In our tests on 74 crystals, 83 quadrupole couplings of various elements lay typically 10% from the measured ones, and within 25% four times in five, though small ones can be far off."}, "notes": ["The gradients are for atoms at rest. Vzz is the tensor's principal value of largest size. A coupling is the size of eQVzz/h, for the isotope's tabulated quadrupole moment Q (Stone, IAEA, INDC(NDS)-0833, 2021).", "The remaining notes are on the crystal's structure and ground state.", "r²SCAN+rVV10 puts Cu's and Ag's filled d levels too high, so such a compound's gap is typically 0.6 to 1.1 eV too narrow, and can close."], "structure": {"cell": {"a": 5.92, "c": 9.968}, "sites": [["Ag", "2a", 0, 0, 0], ["Al", "2b", 0, 0, 0.5], ["Si", "2c", 0, 0.5, 0.25], ["Se", "8g", 0.2218, 0.2445, 0.3605]], "relaxed_in": "r²SCAN+rVV10", "starting_structure": "a calculated one, made by putting other elements into a structure from the Materials Project or the Crystallography Open Database and relaxing it with the learned potential PET-OMat"}, "values": {"sites": {"Ag": {"Vzz_1e21_V_per_m2": 3.7, "asymmetry": 0.0}, "Al": {"Vzz_1e21_V_per_m2": -0.121, "asymmetry": 0.0, "Vzz_axis": "along c", "isotope": "27Al", "quadrupole_coupling_size_MHz": 0.429, "highest_NQR_line_MHz": 0.129}, "Si": {"Vzz_1e21_V_per_m2": 0.77, "asymmetry": 0.0}, "Se": {"Vzz_1e21_V_per_m2": 23.4, "asymmetry": 0.77}}}, "ground_state": {"method": "r²SCAN+rVV10", "program": "dft", "energy_above_hull_meV_per_atom": 6, "magnetic_order": "none"}, "notes_on_the_results": {"notes": ["By Löwdin's projections, Al's p orbital along the axis of Vzz holds 0.56 electrons, and the two across it 0.55 each on average. These counts move charge from anions to cations, so they compare only between sites with like neighbours, and to about 0.03 electron. In our tests an imbalance of under 0.2 electron followed the gradient poorly."]}, "run_times": {"this_property": ["r²SCAN+rVV10 single point with electric field gradients (7 atoms, 245 k-points): 21 s on 4 vCPUs (AMD EPYC).", "r²SCAN+rVV10 single point (7 atoms, 245 k-points): 23 s on 4 vCPUs (AMD EPYC).", "Together these used 2.9 vCPU-minutes."]}}